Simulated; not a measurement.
{"formula": "CaYNiS3", "space_group": "Cmcm", "property": "Bader charges", "method": {"name": "r²SCAN, with Bader's analysis of the density", "program": "our DFT code", "known_error": "In our tests on over 100 crystals, our DFT code's and VASP's mean charges of an element differed by 0.01 e in the median, and by about 0.3 e at most, in perchlorates, where our DFT code's match a calculation with all the electrons."}, "notes": ["A Bader charge is not an oxidation state: in a salt it's usually smaller, and in an alloy it also counts how the atoms share the space.", "Our own script averages the atoms' charges, and gives any maximum of the density on a bond between two like atoms of a non-metal or metalloid to those atoms.", "Electrons between the atoms, as in an electride, count as an atom's unless the density has a maximum there.", "The remaining notes are on the crystal's structure and ground state.", "Without a U, r²SCAN can turn an insulating sulfide or selenide with moments into a metal, as r²SCAN did GaV₄S₈ in our tests, though most such metals had no gap in HSE06 either.", "r²SCAN can give a metal moments that are too large, or that the real one lacks, and can choose the wrong order."], "caution": "The crystal's structure or ground state is in some doubt; see the notes after the results.", "structure": {"cell": {"a": 3.819, "b": 12.56, "c": 10.201}, "sites": [["Ca", "4c", 0, 0.2456, 0.25], ["Y", "4a", 0, 0, 0], ["Ni", "4c", 0, 0.5157, 0.25], ["S", "4c", 0, 0.9144, 0.25], ["S", "8f", 0, 0.3616, 0.5824]], "relaxed_in": "r²SCAN", "starting_structure": "a calculated one from the Alexandria database"}, "values": {"mean_charges_e": {"Ca": 1.54, "Y": 1.97, "Ni": 0.38, "S": -1.29}, "mean_basin_volumes_Å3": {"Ca": 13.7, "Y": 13.9, "Ni": 13.0, "S": 27.2}}, "ground_state": {"method": "r²SCAN", "program": "our DFT code", "energy_above_hull_meV_per_atom": 83, "magnetic_order": "ferromagnetic", "kind_of_order_is_decided_in_this_method": false}, "notes_on_the_results": {"notes": ["The remaining notes are on the crystal's structure and ground state.", "The magnetic order is undecided, since the lowest states are too close to rank with confidence."]}, "run_times": {"this_property": ["Our DFT code, r²SCAN single point with Bader charges (12 atoms, 432 k-points, spin-polarised): 45 s on 16 vCPUs (AMD EPYC)."]}}